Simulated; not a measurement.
{"formula": "Ba2IrZnN", "space_group": "P4/mmm", "property": "Bader charges", "method": {"name": "r²SCAN+rVV10, with Bader's analysis of the density", "program": "our DFT code", "known_error": "In our tests on over 100 crystals, our DFT code's and VASP's mean charges of an element differed by 0.01 e in the median, and by about 0.3 e at most, in perchlorates, where our DFT code's match a calculation with all the electrons."}, "notes": ["A Bader charge is not an oxidation state: in a salt it's usually smaller, and in an alloy it also counts how the atoms share the space.", "Our own script averages the atoms' charges, and gives any maximum of the density on a bond between two like atoms of a non-metal or metalloid to those atoms.", "Electrons between the atoms, as in an electride, count as an atom's unless the density has a maximum there.", "The values leave out spin–orbit coupling."], "structure": {"cell": {"a": 5.751, "c": 3.768}, "sites": [["Ba", "2e", 0, 0.5, 0.5], ["Ir", "1a", 0, 0, 0], ["Zn", "1c", 0.5, 0.5, 0], ["N", "1b", 0, 0, 0.5]], "relaxed_in": "r²SCAN+rVV10", "starting_structure": "a calculated one from the Alexandria database"}, "values": {"mean_charges_e": {"Ba": 1.19, "Ir": -0.39, "Zn": -0.72, "N": -1.27}, "mean_basin_volumes_Å3": {"Ba": 26.7, "Ir": 28.5, "Zn": 30.6, "N": 12.2}}, "ground_state": {"method": "r²SCAN+rVV10", "program": "our DFT code", "energy_above_hull_meV_per_atom": 47, "magnetic_order": "none"}, "run_times": {"this_property": ["Our DFT code, r²SCAN+rVV10 single point with Bader charges (5 atoms, 648 k-points): 9 s on 4 vCPUs (AMD EPYC)."]}}